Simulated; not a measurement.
{"formula": "CsCaAs", "space_group": "P4/nmm", "property": "band gap", "method": {"name": "HSE06, without phonons or spin–orbit coupling, but for the values that name the coupling", "program": "dft", "known_error": "In our tests on 150 semiconductors to which it gave 1 to 4 eV, HSE06 missed the measured gap by 0.3 eV on average, and was up to about 1 eV too narrow in ionic ones."}, "notes": ["HSE06's band edges were sought on its k-mesh, at points where the ground state's bands lie at or near their edges, and where its own levels pointed to a narrower gap. So a place that symmetry doesn't fix is usually taken from those bands, and is only rough.", "Coordinates of k are in the reciprocal axes of the conventional cell."], "structure": {"origin_choice": 2, "cell": {"a": 5.147, "c": 8.211}, "sites": [["Cs", "2c", 0.25, 0.25, 0.374], ["Ca", "2a", 0.75, 0.25, 0], ["As", "2c", 0.25, 0.25, 0.822]], "relaxed_in": "r²SCAN+rVV10", "starting_structure": "a calculated one, made by putting other elements into a structure from the Materials Project or the Crystallography Open Database and relaxing it with the learned potential PET-OMat"}, "values": {"band_gap_eV": 2.29, "gap_type": "indirect", "valence_top_at": "near k = (0.39, 0.39, 0)", "conduction_bottom_at": "Γ", "least_direct_gap_eV": 2.52, "least_direct_gap_at": "Γ", "band_gap_with_spin_orbit_eV": 2.27}, "ground_state": {"method": "r²SCAN+rVV10", "program": "dft", "energy_above_hull_meV_per_atom": 0, "band_gap_eV": 1.91, "magnetic_order": "none"}, "notes_on_the_results": {"notes": ["The gap with spin–orbit coupling is HSE06's, less the 0.02 eV that the coupling takes from the gap in r²SCAN on this structure."]}, "run_times": {"this_property": ["HSE06 single point with band energies (6 atoms, 75 k-points, bands at 8 k-points): 23 s on 16 vCPUs (Intel Xeon).", "r²SCAN single point, 2 runs (6 atoms): 8 s (75 k-points) and 8 s (245 k-points) on 4 vCPUs (Intel Xeon).", "r²SCAN single point with band energies, 2 runs (6 atoms, 75 k-points): 7 s (bands at 16 k-points) and 9 s (bands at 40 k-points) on 4 vCPUs (Intel Xeon).", "r²SCAN+SOC single point with band energies (6 atoms, 75 k-points, with a search for the band edges over many further k-points): 11 s on 16 vCPUs (Intel Xeon).", "Together these used 11 vCPU-minutes.", "Of these, the runs added for a study of the band edges with spin–orbit coupling (methods run: r²SCAN, r²SCAN+SOC) used 5.1 vCPU-minutes.", "A calculation may also rest on runs that weren't added for it."]}}